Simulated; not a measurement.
{"formula": "PdSi4P4", "space_group": "P1", "property": "electric field gradients and quadrupole couplings", "method": {"name": "r²SCAN", "program": "dft", "known_error": "In our tests on 74 crystals, 83 quadrupole couplings of various elements lay typically 10% from the measured ones, and within 25% four times in five, though small ones can be far off."}, "notes": ["The gradients are for atoms at rest. Vzz is the tensor's principal value of largest size. A site's number counts its element's sites in the structure's order."], "caution": "Some of these results are doubtful; see the notes after them.", "structure": {"cell": {"a": 5.108, "b": 5.97, "c": 6.155, "alpha": 88.27, "beta": 71.89, "gamma": 65.99}, "sites": [["Pd", "1a", 0, 0, 0], ["Si", "1a", 0.2781, 0.3645, 0.3948], ["Si", "1a", 0.4258, 0.6277, 0.8343], ["Si", "1a", 0.7023, 0.7688, 0.2094], ["Si", "1a", 0.8935, 0.0024, 0.6531], ["P", "1a", 0.2005, 0.036, 0.3043], ["P", "1a", 0.4102, 0.2887, 0.7112], ["P", "1a", 0.6371, 0.4297, 0.1046], ["P", "1a", 0.8118, 0.6793, 0.5453]], "relaxed_in": "r²SCAN", "starting_structure": "a calculated one from the Alexandria database"}, "values": {"sites": {"Pd": {"Vzz_1e21_V_per_m2": null}, "Si1": {"Vzz_1e21_V_per_m2": 1.34, "asymmetry": 0.58}, "Si2": {"Vzz_1e21_V_per_m2": -4.44, "asymmetry": 0.52}, "Si3": {"Vzz_1e21_V_per_m2": -4.17, "asymmetry": 0.19}, "Si4": {"Vzz_1e21_V_per_m2": -3.55, "asymmetry": 0.34}, "P1": {"Vzz_1e21_V_per_m2": -2.5, "asymmetry": 0.54, "Vzz_axis": "at 74° to its shortest bond (to Si)"}, "P2": {"Vzz_1e21_V_per_m2": -5.58, "asymmetry": 0.24, "Vzz_axis": "at 69° to its shortest bond (to Si)"}, "P3": {"Vzz_1e21_V_per_m2": 3.45, "asymmetry": 0.64, "Vzz_axis": "at 13° to its shortest bond (to Si)"}, "P4": {"Vzz_1e21_V_per_m2": 1.66, "asymmetry": 0.37, "Vzz_axis": "at 17° to its shortest bond (to Si)"}}}, "ground_state": {"method": "r²SCAN", "program": "dft", "energy_above_hull_meV_per_atom": 47, "magnetic_order": "none"}, "notes_on_the_results": {"notes": ["In 10²¹ V/m², Vzz comes out as −8.19 (asymmetry 0.46) at Pd. That isn't given as a value, since it's what is left of large parts that cancel, on which our codes have disagreed.", "By Löwdin's projections, P1's p orbital along the axis of Vzz holds 1.35 electrons, and the two across it 1.15 each on average; P2's p orbital along the axis of Vzz holds 1.48 electrons, and the two across it 1.11 each on average; P3's p orbital along the axis of Vzz holds 1.11 electrons, and the two across it 1.26 each on average. These counts move charge from anions to cations, so they compare only between sites with like neighbours, and to about 0.03 electron. In our tests such counts followed large changes of a gradient, but not always those of about 10%.", "At Si1, Si2, Si3 and Si4, a coarser mesh of k-points may change the gradient by up to a quarter, or by 0.04 × 10²¹ V/m² where it is small.", "The remaining notes are on the crystal's structure and ground state.", "The ground state's bands, in r²SCAN, touch or overlap only slightly, and that functional can close a real gap."]}, "run_times": {"this_property": ["r²SCAN single point with electric field gradients, 2 runs (9 atoms): 29 s (1,287 k-points) and 61 s (2,618 k-points) on 16 vCPUs (AMD EPYC).", "r²SCAN single point (9 atoms, 560 k-points): 21 s on 16 vCPUs (AMD EPYC).", "Together these used 30 vCPU-minutes."]}}